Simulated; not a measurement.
{"material": "amorphous Ti₆₁Y₂₃Mg₁₆ oxide", "family": "amorphous high-κ oxides", "design": {"base": "Ti", "second": "Y", "second_percent": 23, "third": "Mg", "third_percent": 16, "fourth": null, "fourth_percent": 0, "nitrogen": 0}, "nominal_atomic_percent": {"Mg": 5.87, "O": 63.3, "Ti": 22.39, "Y": 8.44}, "method": "One cell of this glass, which learned potentials quenched from the melt and DFT then relaxed. One cell's values scatter about the glass's. Springs kept the hot anions from pairing. So fast a quench leaves more disorder than a real glass has, and the composition may really crystallise or unmix. VASP then calculated the cells in r²SCAN+rVV10 at one k-point, without spin. A cell counts as relaxed if no force is over 0.15 eV/Å. A learned potential proposes how the ions follow a strain or a field, and directions in which it slides are pinned. That can leave one cell's modulus a fifth too high. The moduli are Voigt's averages, an upper bound. Neighbours are counted within 1.32 times the cation's usual distance to its three nearest anions, and their means are over the cations. The mean bond length averages each kind of bond's median. The formation energy is from the elements' crystals and molecules, whose runs had their own cutoff and k-meshes, with no correction. The electrons' responses are plain r²SCAN's. The spectrum is of independent electrons on a finer mesh, with the empty bands raised by HSE06's shift. Tauc's line is fitted where α is 30,000 to 200,000 per cm, and no gap is given where it ends well below the cells' lowest transitions. The index is at 633 nm, from ε∞ in a finite field, with that spectrum's dispersion.", "check_against_measurements": {"summary": "Against measurements on dense films and bulk glasses of oxides and oxynitrides, this method's mean error, and its root-mean-square error in a change, were: density 1% low and 5% (45 cases); Young's modulus 18% low and 21% (29 cases); index 1% high and 3% (34 cases); dielectric constant κ 3% low and 37% (76 cases); Tauc gap 13% low and 23% (31 cases, and 1 with no value). Over amorphous materials of all sorts, they were 1% high and 2% for 50 bond lengths, and 1% high and 13% for 53 coordination numbers. No formation energy or thermal conductivity was compared.", "properties": {"density": {"bar": "met", "least_change_taken_as_resolved": "12%"}, "Young's modulus": {"bar": "missed, with an error in a change of 21% (23% among films), against a bar of 11% and 64% for predicting no change", "least_change_taken_as_resolved": "26%"}, "refractive index": {"bar": "missed, with an error in a change of 4.1% among films, against a bar of 3.5% and 19% for predicting no change", "least_change_taken_as_resolved": "7%"}, "dielectric constant κ": {"bar": "missed, with an error in a change of 37% (45% among films), against a bar of 15% and 90% for predicting no change", "least_change_taken_as_resolved": "57%"}, "Tauc gap": {"bar": "missed, with an error in a change of 23%, against a bar of 9% and 39% for predicting no change", "least_change_taken_as_resolved": "26%"}, "mean bond length": {"bar": "missed, with an error in a change of 2.7% among films, against a bar of 2% and 22% for predicting no change", "least_change_taken_as_resolved": "4%"}, "mean coordination number": {"bar": "missed, with an error in a change of 13% (15% among films), against a bar of 10% and 69% for predicting no change", "least_change_taken_as_resolved": "17%"}}}, "atoms_in_the_cell": {"Mg": 6, "O": 62, "Ti": 22, "Y": 8}, "density_g_per_cm3": 4.214, "youngs_modulus_gpa": 113.787, "mean_coordination": 5.806, "mean_bond_length_angstrom": 2.05, "formation_energy_ev_per_atom": -3.414, "bulk_modulus_gpa": 108.726, "shear_modulus_gpa": 42.92, "failures": [], "structure_from_the_learned_potential": {"cubic_cell_side_angstrom": 10.458, "positions_angstrom": {"Mg": [[5.982, 4.696, 0.808], [1.374, 2.317, 4.82], [2.167, 7.911, 8.198], [9.261, 4.047, 10.264], [1.726, 6.29, 5.316], [0.508, 6.985, 0.39]], "O": [[0.792, 1.126, 9.704], [2.405, 10.217, 1.278], [4.516, 6.125, 0.281], [5.013, 4.618, 2.852], [4.36, 3.431, 10.453], [0.375, 5.065, 6.238], [2.695, 6.377, 6.986], [6.521, 1.678, 9.542], [8.101, 4.487, 6.024], [6.479, 6.679, 6.346], [4.302, 8.355, 1.504], [4.299, 4.878, 8.407], [1.888, 6.369, 9.506], [10.041, 5.366, 1.3], [5.914, 9.894, 8.198], [7.716, 0.402, 1.132], [3.261, 2.804, 4.712], [4.457, 8.274, 6.54], [4.736, 4.809, 5.903], [8.735, 10.329, 9.375], [3.6, 8.876, 9.26], [8.184, 4.133, 3.424], [6.517, 9.463, 5.521], [9.237, 9.403, 4.703], [8.391, 1.139, 3.705], [4.958, 7.179, 4.059], [6.661, 8.49, 0.013], [1.04, 9.015, 9.599], [9.395, 7.786, 9.934], [9.93, 2.436, 5.65], [6.46, 2.836, 1.588], [9.739, 5.406, 8.914], [1.683, 2.11, 6.842], [8.25, 8.212, 7.566], [9.211, 2.595, 1.144], [7.73, 1.187, 6.371], [9.43, 7.99, 2.125], [9.427, 2.694, 8.622], [0.434, 3.45, 3.501], [2.341, 5.381, 3.796], [1.849, 4.001, 8.697], [5.105, 0.068, 0.465], [5.676, 9.909, 3.236], [2.264, 9.669, 7.251], [5.997, 2.314, 4.322], [0.277, 7.504, 7.521], [1.613, 7.208, 1.977], [2.282, 4.648, 1.208], [7.3, 4.43, 9.611], [10.114, 5.882, 3.971], [7.794, 7.073, 3.935], [7.356, 6.072, 1.296], [4.181, 0.221, 5.858], [3.469, 0.986, 8.876], [4.133, 1.65, 2.169], [10.193, 0.039, 1.721], [10.107, 0.123, 7.142], [5.476, 2.162, 7.015], [1.21, 8.193, 5.013], [1.022, 0.394, 4.605], [5.655, 7.17, 8.573], [3.215, 9.376, 3.807]], "Ti": [[9.28, 0.661, 5.465], [4.096, 10.169, 7.737], [6.015, 1.069, 5.685], [4.897, 7.914, 10.252], [3.006, 4.83, 9.964], [0.988, 4.94, 2.646], [2.231, 10.345, 9.967], [4.227, 10.135, 2.086], [6.444, 8.34, 7.081], [6.946, 10.313, 9.935], [9.834, 8.821, 8.597], [4.569, 6.15, 7.119], [4.487, 2.942, 3.445], [9.514, 0.888, 0.42], [0.803, 5.492, 8.063], [4.878, 8.814, 4.689], [0.322, 1.686, 7.932], [8.75, 6.346, 2.446], [9.58, 4.189, 5.023], [7.999, 2.528, 2.578], [5.26, 1.988, 0.44], [2.153, 9.749, 5.431]], "Y": [[3.55, 3.213, 7.056], [3.643, 6.413, 2.377], [7.898, 9.461, 2.92], [0.958, 9.046, 2.793], [6.424, 5.379, 4.558], [7.388, 3.071, 7.881], [7.687, 6.566, 9.481], [9.381, 7.447, 5.603]]}}, "structure_relaxed_by_dft": {"cubic_cell_side_angstrom": 10.457, "positions_angstrom": {"Mg": [[5.976, 4.709, 0.803], [1.371, 2.288, 4.843], [2.148, 7.902, 8.208], [9.256, 4.049, 10.273], [1.736, 6.269, 5.329], [0.489, 6.976, 0.396]], "O": [[0.768, 1.122, 9.704], [2.396, 10.223, 1.284], [4.508, 6.128, 0.282], [5.017, 4.626, 2.85], [4.364, 3.439, 10.456], [0.394, 5.035, 6.246], [2.691, 6.372, 7.001], [6.518, 1.691, 9.529], [8.105, 4.465, 6.019], [6.496, 6.659, 6.364], [4.302, 8.367, 1.488], [4.293, 4.883, 8.404], [1.876, 6.367, 9.518], [10.047, 5.352, 1.308], [5.914, 9.888, 8.19], [7.69, 0.442, 1.129], [3.246, 2.805, 4.737], [4.471, 8.262, 6.519], [4.734, 4.812, 5.898], [8.722, 10.328, 9.383], [3.591, 8.868, 9.252], [8.195, 4.139, 3.422], [6.531, 9.462, 5.516], [9.237, 9.396, 4.687], [8.395, 1.14, 3.704], [4.974, 7.18, 4.054], [6.652, 8.502, 0.011], [1.043, 9.025, 9.564], [9.391, 7.798, 9.929], [9.944, 2.419, 5.671], [6.485, 2.877, 1.572], [9.733, 5.409, 8.924], [1.678, 2.104, 6.869], [8.25, 8.214, 7.554], [9.224, 2.602, 1.156], [7.733, 1.199, 6.364], [9.44, 7.963, 2.134], [9.407, 2.687, 8.651], [0.446, 3.453, 3.532], [2.359, 5.381, 3.8], [1.85, 4.003, 8.718], [5.099, 0.097, 0.46], [5.685, 9.894, 3.211], [2.269, 9.642, 7.227], [5.992, 2.331, 4.314], [0.27, 7.488, 7.518], [1.611, 7.198, 1.977], [2.293, 4.645, 1.222], [7.296, 4.444, 9.619], [10.118, 5.866, 3.986], [7.799, 7.055, 3.942], [7.359, 6.081, 1.29], [4.206, 0.218, 5.863], [3.452, 0.973, 8.855], [4.157, 1.661, 2.194], [10.149, 0.009, 1.717], [10.092, 0.104, 7.146], [5.481, 2.202, 7.01], [1.201, 8.163, 4.998], [1.007, 0.371, 4.611], [5.651, 7.174, 8.568], [3.223, 9.378, 3.802]], "Ti": [[9.27, 0.661, 5.443], [4.089, 10.153, 7.726], [6.012, 1.097, 5.695], [4.888, 7.914, 10.24], [3.012, 4.833, 9.973], [1.008, 4.937, 2.651], [2.216, 10.363, 9.964], [4.221, 10.151, 2.075], [6.451, 8.343, 7.061], [6.934, 10.321, 9.92], [9.83, 8.822, 8.576], [4.578, 6.155, 7.116], [4.469, 2.964, 3.464], [9.502, 0.897, 0.415], [0.803, 5.48, 8.072], [4.898, 8.821, 4.666], [0.287, 1.674, 7.922], [8.744, 6.321, 2.448], [9.596, 4.181, 5.02], [8.002, 2.535, 2.571], [5.285, 2.009, 0.451], [2.146, 9.708, 5.415]], "Y": [[3.539, 3.228, 7.068], [3.651, 6.426, 2.384], [7.915, 9.46, 2.885], [0.948, 9.041, 2.79], [6.432, 5.366, 4.562], [7.382, 3.097, 7.887], [7.684, 6.577, 9.473], [9.377, 7.443, 5.585]]}}, "run_times": ["melt and quench on the learned potential PET-MAD-S 1.6 (with VASP's single points, to correct its pressure), 6 runs (98 to 101 atoms): 4,750 to 10,537 s each on 4 vCPUs (AMD EPYC).", "r²SCAN+rVV10 relaxation in VASP, 6 runs (98 to 101 atoms): 298 to 698 s each on 16 vCPUs (AMD EPYC, Intel Xeon).", "r²SCAN response to a field in VASP, 4 runs (98 to 101 atoms): 1,257 to 1,843 s each on 16 vCPUs (AMD EPYC).", "r²SCAN+rVV10 force constants in VASP, 4 runs (98 to 101 atoms): 631 to 733 s each on 16 vCPUs (AMD EPYC, Intel Xeon).", "r²SCAN+rVV10 elastic constants in VASP, 6 runs (98 to 101 atoms): 900 to 1,466 s each on 16 vCPUs (AMD EPYC, Intel Xeon).", "HSE06 levels in VASP, 4 runs (98 to 101 atoms): 220 to 395 s each on 16 vCPUs (AMD EPYC, Intel Xeon).", "r²SCAN optical spectrum in VASP, 4 runs (98 to 101 atoms): 773 to 1,111 s each on 16 vCPUs (AMD EPYC)."]}